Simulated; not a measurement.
{"formula": "CaCuO2", "space_group": "Cmcm", "property": "magnetic ground state among collinear orders", "method": {"name": "r²SCAN+U (U = 3 eV on Cu)", "program": "dft", "known_error": "It can choose the wrong order, or give one to a crystal that really has none, and on three antiferromagnets of divalent Cu in our tests, r²SCAN with a U made the strongest coupling 1.3 to 1.9 times the measured one. Its competing phases and elements may have used one too. Put on one zero, their energies agreed within 0.13 meV per atom in nine of ten, but about one magnetic run in fifty ended in another state."}, "notes": ["The moments are spins alone, and a site's is that within a sphere whose radius is about 0.4 of its atom's shortest bond.", "A label such as O1 counts that element's sites, in the structure's order.", "In our tests on ten oxides and oxychlorides of divalent Cu, the gap in r²SCAN with a U missed measured ones by 0.4 eV on average, and was from 1.0 too narrow to 0.4 too wide."], "caution": "Some of these results are doubtful; see the notes after them.", "structure": {"cell": {"a": 3.296, "b": 15.853, "c": 3.825}, "sites": [["Ca", "4c", 0, 0.1722, 0.25], ["Cu", "4c", 0, 0.4376, 0.25], ["O", "4c", 0, 0.3166, 0.25], ["O", "4c", 0, 0.5595, 0.25]], "relaxed_in": "r²SCAN+U (U = 3 eV on Cu)", "starting_structure": "a calculated one from the Alexandria database"}, "values": {"magnetic_order": "antiferromagnetic", "kind_of_order_is_decided_in_this_method": true, "net_moment_μB_per_formula_unit": 0.0, "site_moments_μB": {"Cu": [0.59, -0.59], "O1": [0.08, -0.08], "O2": [0.07, -0.07]}, "list_of_orders": [{"order": "the ground state's order (spins opposed in half of the Cu–Cu pairs at 2.76 Å, all at 3.29 Å, all at 3.81 Å and half at 6.49 Å)", "energy_meV_per_magnetic_atom": -150}, {"order": "spins opposed in half of the Cu–Cu pairs at 2.76 Å, none at 3.29 Å, all at 3.81 Å and half at 6.49 Å", "energy_meV_per_magnetic_atom": -149}, {"order": "spins opposed in none of the Cu–Cu pairs at 2.76 Å, all at 3.29 Å, none at 3.81 Å and half at 6.49 Å", "energy_meV_per_magnetic_atom": -1.3}, {"order": "spins opposed in none of the Cu–Cu pairs at 2.76 Å, none at 3.29 Å, none at 3.81 Å and all at 6.49 Å", "energy_meV_per_magnetic_atom": -0.3}, {"order": "parallel spins", "energy_meV_per_magnetic_atom": 0}]}, "ground_state": {"method": "r²SCAN+U", "program": "dft", "energy_above_hull_meV_per_atom": 18}, "notes_on_the_results": {"notes": ["By their coarse meshes of k-points, the list's energies can be several meV off.", "Another structure of this formula, one from the Materials Project in space group P4/mmm, lies 5 meV per atom below the crystal.", "Spins are opposed in half of the Cu–Cu pairs at 2.75 Å and in all at 3.30 Å. The spins form (111) layers 0.9 to 1.5 Å apart, two up and two down. The pairs that O bridges at over 140° are Cu–O–Cu at 3.83 Å (177°), all opposed.", "This is the lowest state found from nine collinear starts. The list's distances and energies, per Cu, are from rougher runs with fewer k-points, on the structure relaxed from parallel spins. With the two compared states relaxed and with the full k-points, this state lies 153 meV per Cu below parallel spins. The list leaves out further states, from +14.7 up.", "The electrons with a U may settle in several states, and this is the lowest that a search found in this cell."]}}